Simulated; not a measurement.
{"formula": "BiSBr", "space_group": "Pnma", "property": "relaxed structure and ground state", "method": {"name": "OFR2", "program": "VASP 6.6.1", "in_general": "The crystal is relaxed with density functional theory in VASP, a plane-wave PAW code, using OFR2, a meta-GGA functional that takes the density's Laplacian in place of the orbitals' kinetic energy, with spin. DFT starts from a learned potential's guess (PET-MAD or PET-OMat) where that lies near the starting structure, and from the starting structure too where the guess goes far. A few collinear magnetic orders are tried wherever a moment survives, and the relaxation keeps the starting symmetry unless such an order lowers it. All this is at 0 K, for perfectly ordered crystals, without zero-point energy, spin–orbit coupling, a Hubbard U or long-range dispersion forces. VASP gives the energies, forces and stresses, and our own optimiser moves the atoms and the cell, with the stress corrected for the finite cutoff. In our tests 14 of 17 magnets with up to four atoms gave a result, for 4 to 38 core-hours each, and most larger ones hadn't after three hours on 16 CPUs. Its stress missed its energy's slope by enough to move the volumes of elemental H, Mn and Fe by 4 to 5%, and its forces on Zr were noisy by up to 0.08 eV/Å. Two elements that it doesn't take here converged in it to energies that seem too low by over 0.1 eV per atom, and a compound could do the same.", "caveats": ["Spin–orbit coupling, which is left out, may narrow this gap. In our tests on 266 insulators with bismuth, pooled over methods from PBE and r²SCAN to hybrids and G₀W₀, it took 0.45 eV off the gap in the median, and up to 1.7.", "In our tests this functional took one or more elements, which it isn't run on, to energies that seem too low by over 0.1 eV per atom. A compound could do the same."]}, "values": {"volume_Å3_per_atom": 27.32, "density_g_per_cm3": 6.5, "formation_energy_eV_per_atom": -0.599, "band_gap_eV": 2.06, "least_direct_gap_eV": 2.11, "magnetic_order": "none"}, "structure": {"cell": {"a": 8.198, "b": 4.033, "c": 9.918}, "sites": [["Bi", "4c", 0.133, 0.25, 0.1328], ["S", "4c", 0.3314, 0.25, 0.4506], ["Br", "4c", 0.0157, 0.25, 0.6778]], "relaxed_in": "OFR2", "starting_structure": "a calculated one from the Materials Project", "before_relaxation": {"space_group": "Pnma", "cell": {"a": 8.39, "b": 4.085, "c": 10.011}, "sites": [["Bi", "4c", 0.128, 0.25, 0.1326], ["S", "4c", 0.3347, 0.25, 0.4524], ["Br", "4c", 0.0126, 0.25, 0.6789]]}}, "notes_on_the_results": {"notes": ["Relaxed BiSBr: space group Pnma, 12 atoms in the primitive cell, 27.32 Å³ per atom, 6.50 g/cm³", "Neighbours: Bi has 3 S (1 at 2.61 and 2 at 2.72 Å) and 4 Br (2 at 3.01 and 2 at 3.54 Å) [1 more S at 3.55 Å]. S has 3 Bi (1 at 2.61 and 2 at 2.72 Å). Br has 4 Bi (2 at 3.01 and 2 at 3.54 Å, the nearest two 84° apart). The shortest Bi–Bi distance is 3.97 Å.", "The strongest bonds, judged by their lengths, form chains, and the shortest contact between those is S–Br at 3.43 Å.", "Formation energy: −0.599 eV per atom, from rhombohedral Bi (space group R-3m), orthorhombic S₈ (space group Fddd) and solid Br₂ (space group Cmce).", "Magnetism: no moments survive from a start with parallel spins.", "Band gap (OFR2): 2.06 eV, indirect, from a point near k = (0, 0.19, 0) to a point near k = (0.25, 0, 0.33). The least direct gap is 2.11 eV, at a point near k = (0.21, 0, 0.31). Spin–orbit coupling, which is left out, may narrow this gap. In our tests on 266 insulators with bismuth, pooled over methods from PBE and r²SCAN to hybrids and G₀W₀, it took 0.45 eV off the gap in the median, and up to 1.7. Here k is in the reciprocal axes of the conventional cell."]}, "run_times": {"this_calculation": ["VASP, OFR2 single point (12 atoms, 16 k-points, spin-polarised, light settings): 2.6 min on 4 vCPUs (AMD EPYC).", "The learned potential PET-OMat, finite-difference Hessian to precondition DFT's relaxation, 2 runs (12 atoms): 12 to 13 s each on 4 vCPUs (AMD EPYC).", "VASP, OFR2 relaxation, 2 runs (12 atoms): 4.5 min (72 k-points, 3 steps) and 5.6 min (16 k-points, 6 steps) on 16 vCPUs (Intel Xeon).", "VASP, OFR2 single point with band energies (12 atoms, 36 k-points, bands at 116 k-points): 4.9 min on 16 vCPUs (AMD EPYC).", "Together these used 4.2 vCPU-hours."]}}